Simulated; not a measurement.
{"formula": "Zr3N4", "space_group": "I-43d", "property": "the gap in a hybrid made for molecules, with unscreened exchange at long range", "method": {"name": "a long-range corrected hybrid, starting from the crystal as relaxed in r²SCAN", "program": "dft", "settings": {"hybrid": "CAM-B3LYP"}, "run_in": "CAM-B3LYP", "as_run": ["The DFT code calculated the crystal as relaxed in r²SCAN, with no atom moved, in CAM-B3LYP, which has 19% exact exchange at short range and 65% at long range, with parameters fitted to molecules."], "in_general": "CAM-B3LYP (Yanai et al., 2004) and LC-ωPBE (Vydrov and Scuseria, 2006) lack a crystal's screening. Spin–orbit coupling and zero-point motion are left out. Allowing for those, in our tests CAM-B3LYP's gaps were 1 to 3 eV too wide in semiconductors and main-group oxides, and LC-ωPBE's 4 to 5, reaching 5 and 7 with partly filled d shells. CAM-B3LYP was within about 1 eV in alkali halides and alkaline-earth fluorides. The DFT code gives the levels and the moments. Our own scripts find the band edges, taking levels between the k-mesh's points from a like hybrid of shorter range."}, "notes": ["The DFT code calculated the crystal as relaxed in r²SCAN, with no atom moved, in CAM-B3LYP, which has 19% exact exchange at short range and 65% at long range, with parameters fitted to molecules."], "structure": {"cell": {"a": 6.776}, "sites": [["Zr", "12a", 0.375, 0, 0.25], ["N", "16c", 0.0647, 0.0647, 0.0647]], "relaxed_in": "r²SCAN", "starting_structure": "a measured one from the Crystallography Open Database"}, "values": {"band_gap_by_CAM-B3LYP_in_eV": 4.39}, "notes_on_the_results": {"notes": ["Band gap (CAM-B3LYP): 4.39 eV, direct, at Γ. r²SCAN's own gap is 1.01 eV, and direct."]}, "run_times": {"this_calculation": ["CAM-B3LYP single point (14 atoms, 5×5×5 k-mesh): 14 s on 16 vCPUs (AMD EPYC).", "The DFT code, double-range-separated hybrid single point with band energies (14 atoms, 5×5×5 k-mesh, bands at 1 k-point): 30 s on 16 vCPUs (AMD EPYC).", "Together these used 12 vCPU-minutes."]}}